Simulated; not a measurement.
{"formula": "Sc6Mg5Tl", "space_group": "Cmmm", "property": "orbital make-up of the electronic states", "method": {"name": "r²SCAN, with Löwdin's projections of the states", "program": "our DFT code", "known_error": "In our tests on 61 crystals, our DFT code and VASP agreed within 0.05 eV on a centre and 1 point on a share nine times in ten, but another choice of orbitals often changes a share by 10 to 60% of itself, and typically moves a centre by 0.1 eV, or by 0.3 for an early metal's d and 0.7 for a metal's p."}, "notes": ["Our DFT code projects the states on free atoms' orbitals, made orthogonal by Löwdin's method, and our own script averages over energy, so counts and shares are approximate.", "A shell's centre is the mean energy of the middle 80% of its filled states, over all its element's atoms, and its marks are the means around their 10% and 90% points. Its count includes its share of the bonds, so a formally empty shell has one too.", "Energies are from the Fermi level, and states are counted down to −17 eV. A shell may have gaps between its marks, so its centre is a mean and needn't be a level. Weight in a distant band can pull a mark far out, and the centre too.", "Densities of states are of both spins, and are converged to about 5%, except beside narrow peaks and in dips. Those at the Fermi level are averaged over about 0.1 eV, so beside a steep edge they take in its tail.", "The rest of the states lies in shells that aren't named, such as most elements' outer s, or in no orbital, as between the atoms. Most metals' empty p shells aren't projected on, so their neighbours' counts and shares take in part of that weight.", "The d shell of Sc is wide enough to take in part of the neighbours' states, so its weight in the filled states and at the Fermi level can be too high.", "These states are calculated without spin–orbit coupling, which would split Tl 6p."], "caution": "The crystal's structure or ground state is in some doubt; see the notes after the results.", "values": {"filled_shells": {"Sc 3d": {"electrons_per_atom": 2.0, "centre_eV": -1.0, "lower_mark_eV": -2.9, "upper_mark_eV": -0.1}, "Tl 6s": {"electrons_per_atom": 1.5, "centre_eV": -7.14, "lower_mark_eV": -7.8, "upper_mark_eV": -4.1}, "Tl 6p": {"electrons_per_atom": 3.3, "centre_eV": -2.07, "lower_mark_eV": -4.1, "upper_mark_eV": -0.6}}, "states_at_the_fermi_level_per_eV_per_atom": 0.79, "mean_states_per_eV_per_atom_in_ranges_from_the_fermi_level": {"−1.5 to 0 eV": 0.8, "−0.3 to 0 eV": 0.93, "0 to 0.3 eV": 0.78, "0 to 1.5 eV": 0.96}, "shares_at_the_fermi_level_percent": {"Sc 3d": 79, "Tl 6p": 2, "the rest": 19}, "states_at_the_fermi_level_per_eV_per_atom_of_its_element": {"Sc 3d": 1.25, "Tl 6s": 0.009, "Tl 6p": 0.22}}, "structure": {"cell": {"a": 5.093, "b": 15.321, "c": 7.078}, "sites": [["Sc", "4k", 0, 0, 0.2499], ["Sc", "8n", 0, 0.3331, 0.2485], ["Mg", "2b", 0.5, 0, 0], ["Mg", "4i", 0, 0.1663, 0], ["Mg", "4j", 0, 0.1714, 0.5], ["Tl", "2c", 0.5, 0, 0.5]], "relaxed_in": "r²SCAN", "starting_structure": "a calculated one from the Alexandria database"}, "ground_state": {"method": "r²SCAN", "program": "our DFT code", "energy_above_hull_meV_per_atom": 4, "magnetic_order": "antiferromagnetic", "kind_of_order_is_decided_in_this_method": false}, "notes_on_the_results": {"notes": ["Within 1.5 eV of the Fermi level the density of states, per eV and atom and averaged over about 0.1 eV, is highest (1.86) at the upper end of that range. Within 1.5 eV of the Fermi level it is lowest (0.52) at the lower end of that range.", "The remaining notes are on the crystal's structure and ground state.", "The magnetic order is undecided, since the lowest states are too close to rank with confidence. DFT often gives a metal weak moments that the real one lacks, so this one's may not be real."]}, "run_times": {"this_property": ["Our DFT code, r²SCAN single point with density of states (24 atoms, 105 k-points, 650-point k-mesh for the density of states, spin-polarised): 6.9 min on 16 vCPUs (Intel Xeon)."]}}